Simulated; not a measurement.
{"formula": "C7H8CuIN2O2", "space_group": "P-1", "property": "relaxed structure and formation energy", "method": {"name": "r²SCAN+rVV10", "program": "dft", "known_error": "On molecular and organic crystals with hydrogen in our tests, none with a Hubbard U, it put 14 formation energies 0.1 eV per atom below their measured enthalpies, and made volumes 5% too small, on average. Its competing phases and elements may have used any of our builds. Put on one zero, their energies agreed within 0.13 meV per atom in nine of ten, but about one magnetic run in fifty ended in another state."}, "notes": ["The values with spin–orbit coupling rest on a further run, with no atom moved. All the others leave it out.", "The hull is built from a list of measured and predicted phases of these elements, in the same method. Most of those were relaxed by a learned potential and then loosely by DFT, which in a few left the potential's cell as it was.", "In our tests the cohesive energies of 22 transition metals missed by 0.4 eV per atom on average, and a compound carries its elements' errors in proportion.", "The formation energy leaves out zero-point energy, which matters with so much hydrogen, and in our tests those of compounds rich in N–H bonds lay 0.06 to 0.19 eV per atom below their measured enthalpies.", "An organic compound can lie far above the hull and still keep, since its bonds change only over high barriers.", "The groups are judged by their atoms' distances, and leave out bonds to metals.", "A label such as N1 counts that element's sites, in the structure's order.", "The formation energy is relative to N₂ molecules, H₂ molecules, fcc Cu, graphite, O₂ molecules and solid I₂.", "Our list of phases has no other structure of this formula, so none was compared.", "r²SCAN binds monovalent Cu in halides too weakly against divalent Cu and the metal, by 0.3 to 0.5 eV for each Cu atom in our tests against measurement. So it makes the real CuCl, CuBr and CuI unstable, and halides with less Cu too stable.", "r²SCAN+rVV10 puts Cu's and Ag's filled d levels too high, so such a compound's gap is typically 0.6 to 1.1 eV too narrow, and can close."], "values": {"formation_energy_eV_per_atom": -0.269, "energy_above_hull_meV_per_atom": 199, "cohesive_energy_eV_per_atom": 4.72, "band_gap_eV": 1.38, "gap_is_direct": true, "least_direct_gap_eV": 1.38, "density_g_per_cm3": 2.55, "volume_Å3_per_atom": 10.6, "magnetic_order": "none", "formation_energy_with_spin_orbit_eV_per_atom": -0.267, "band_gap_with_spin_orbit_eV": 1.33, "least_direct_gap_with_spin_orbit_eV": 1.33, "covalent_groups_of_non_metals_per_formula_unit": {"C7H8N2O2": 1}, "dimensions_of_bonding": 1, "is_polar": false, "nearest_neighbours_Å": {"N–H": 1.01, "H–C": 1.08, "C–O": 1.22, "N–C": 1.35, "C–C": 1.37, "N–Cu": 1.99, "Cu–I": 2.6}, "neighbours": {"N1": "2 H at 1.01 Å (117° apart) and 1 C at 1.36 Å", "N2": "2 C at 1.35 Å (118° apart) and 1 Cu at 1.99 Å", "H1, H2, H4, H6, H7 and H8": "1 C at 1.08 to 1.09 Å", "H3": "1 N at 1.01 Å, facing 1 I at 3.03 Å (N–H···I 150°)", "H5": "1 N at 1.01 Å, facing 1 O at 2.07 Å (N–H···O 154°)", "Cu": "1 N at 1.99 Å, 1 Cu at 2.51 Å and 3 I (1 at 2.60, 1 at 2.66 and 1 at 2.75 Å) [CuNI₃, with angles of 96 to 123°]", "C1": "2 N at 1.35 and 1.36 Å and 1 C at 1.41 Å", "C2 and C5": "1 H at 1.08 Å and 2 C at 1.37 to 1.41 Å (C–C–C 118 to 119°)", "C3": "3 H at 1.09 Å and 1 O at 1.43 Å", "C4": "3 C (1 at 1.38, 1 at 1.40 and 1 at 1.48 Å)", "C6": "2 O at 1.22 and 1.33 Å (124° apart) and 1 C at 1.48 Å", "C7": "1 H at 1.08 Å, 1 N at 1.35 Å and 1 C at 1.37 Å (N–C–C 124°)", "O1": "2 C at 1.33 and 1.43 Å (116° apart)", "O2": "1 C at 1.22 Å", "I": "3 Cu (1 at 2.60, 1 at 2.66 and 1 at 2.75 Å)"}, "shortest_distances_of_other_pairs_Å": {"Cu–C": 2.89}, "lowest_mixture_of_other_formulas": [{"formula": "C", "share_of_atoms": 0.298}, {"formula": "NH4I", "space_group": "P4/nmm", "share_of_atoms": 0.286, "formation_energy_eV_per_atom": -0.499, "structure_is_from": "the Materials Project"}, {"formula": "NH4HCO3", "space_group": "Pccn", "share_of_atoms": 0.238, "formation_energy_eV_per_atom": -0.965, "structure_is_from": "the Materials Project"}, {"formula": "NH4CH2O2N", "space_group": "Ibam", "share_of_atoms": 0.131, "formation_energy_eV_per_atom": -0.731, "structure_is_from": "the Materials Project"}, {"formula": "Cu", "share_of_atoms": 0.048}], "energy_above_that_mixture_meV_per_atom": 199}, "measured": ["Measured at 296 K: a = 4.250 Å, b = 10.117 Å, c = 11.378 Å, α = 81.03°, β = 88.84° and γ = 82.58° (Conesa-Egea et al., Chemical science, 2018; COD 1549820). The relaxed volume is 7.0% smaller. In the measured cell, the relaxed fractional coordinates put every atom but H within 0.15 Å of its measured place, and every H within 0.25 Å. A measured place of H is often rough, above all where it was found with X-rays, which hardly see H and put it too near the atom that it is bonded to.", "Measured: volume 11.41 Å³/atom (296 K, diffraction)."], "structure": {"cell": {"a": 4.166, "b": 9.644, "c": 11.223, "alpha": 83.01, "beta": 89.3, "gamma": 84.39}, "sites": [["N", "2i", 0.1064, 0.1989, 0.2207], ["N", "2i", 0.2546, 0.7145, 0.6397], ["H", "2i", -0.0125, 0.9208, 0.1195], ["H", "2i", 0.0716, 0.5673, 0.917], ["H", "2i", 0.1968, 0.1244, 0.2863], ["H", "2i", 0.1484, 0.8517, -0.0131], ["H", "2i", 0.2494, 0.2226, 0.149], ["H", "2i", 0.2655, 0.5906, 0.3433], ["H", "2i", 0.3997, 0.9342, 0.0797], ["H", "2i", 0.4178, 0.37, 0.4769], ["Cu", "2i", 0.1771, 0.8875, 0.5237], ["C", "2i", 0.1111, 0.6975, 0.7486], ["C", "2i", 0.19, 0.5769, 0.8304], ["C", "2i", 0.1979, 0.8703, 0.0784], ["C", "2i", 0.4124, 0.4727, 0.7984], ["C", "2i", 0.4419, 0.5111, 0.3151], ["C", "2i", 0.4867, 0.3449, 0.8849], ["C", "2i", 0.4721, 0.6107, 0.6107], ["O", "2i", 0.2722, 0.7398, 0.1529], ["O", "2i", 0.3444, 0.3194, 0.9792], ["I", "2i", 0.2959, 0.112, 0.6258]], "relaxed_in": "r²SCAN+rVV10", "before_relaxation": {"source": "a measured one from the Crystallography Open Database", "space_group": "P-1", "cell": {"a": 4.25, "b": 10.117, "c": 11.378, "alpha": 81.03, "beta": 88.84, "gamma": 82.58}, "sites": [["N", "2i", 0.0859, 0.2027, 0.2223], ["N", "2i", 0.2724, 0.7142, 0.6414], ["H", "2i", 0.0426, 0.9181, 0.1118], ["H", "2i", 0.0928, 0.5644, 0.9017], ["H", "2i", 0.153, 0.137, 0.276], ["H", "2i", 0.1808, 0.855, 0.0013], ["H", "2i", 0.211, 0.218, 0.163], ["H", "2i", 0.3008, 0.5769, 0.3386], ["H", "2i", 0.402, 0.9196, 0.0787], ["H", "2i", 0.4207, 0.3765, 0.4606], ["Cu", "2i", 0.2118, 0.8888, 0.5233], ["C", "2i", 0.1245, 0.6956, 0.7475], ["C", "2i", 0.1923, 0.5748, 0.8279], ["C", "2i", 0.2253, 0.869, 0.0805], ["C", "2i", 0.4061, 0.4728, 0.7965], ["C", "2i", 0.4454, 0.509, 0.3147], ["C", "2i", 0.4712, 0.3454, 0.8832], ["C", "2i", 0.48, 0.6114, 0.6132], ["O", "2i", 0.3014, 0.7401, 0.1553], ["O", "2i", 0.3356, 0.3226, 0.9762], ["I", "2i", 0.268, 0.1081, 0.6221]]}}, "notes_on_the_results": {"notes": ["DFT reaches this structure both by itself and after a learned potential has taken the relaxation's first steps. No distortion of lower symmetry was looked for, except any that an order of spins or orbitals brings, so the crystal may be unstable against one.", "Its volume ends 7% smaller than in the measured structure from which it began. The calculation leaves out thermal and zero-point expansion.", "Through its 1 N and 3 I, Cu shares edges with 2 Cu, and corners with 2 Cu (Cu–I–Cu 102°). That count leaves out C and O.", "The strongest bonds, judged by their lengths, form chains, and the shortest contact between those is H–O at 2.07 Å. Between atoms other than H it is N–O at 3.01 Å.", "No moments survive from a start with parallel spins.", "The band gap is direct, at the zone-boundary point k = (0, 0, 0.5). The conduction bands are as low at a point near k = (0.06, 0.44, −0.25), to within 0.01 eV. Here k is in the reciprocal axes of the conventional cell."]}, "run_times": {"relaxation_and_ground_state": ["The learned potential PET-MAD, first guess at the structure, which DFT may not use (42 atoms): 31 s on 4 vCPUs (Intel Xeon).", "r²SCAN+rVV10 single point, 3 runs (42 atoms): from 7 s (16 k-points) to 14 s (20 k-points, spin-polarised) on 16 vCPUs (AMD EPYC), summing to 33 s.", "r²SCAN+rVV10 relaxation, 5 runs (42 atoms): from 11 s (20 k-points, 2 steps) to 40 s (20 k-points, 18 steps) on 16 vCPUs (AMD EPYC), summing to 1.9 min.", "r²SCAN+rVV10 single point with band energies, 3 runs (42 atoms, 20 k-points): from 10 s (bands at 15 k-points) to 26 s (bands at 39 k-points) on 16 vCPUs (AMD EPYC), summing to 54 s.", "r²SCAN+rVV10+SOC single point with band energies (42 atoms, 16 k-points, bands at 14 k-points): 21 s on 16 vCPUs (AMD EPYC).", "Together these used 61 vCPU-minutes."]}}